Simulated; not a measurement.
{"formula": "YAl3N4", "space_group": "Cm", "property": "point defect", "of": {"defect": "interstitial H"}, "method": {"name": "r²SCAN supercell at one k-point, searched from several starting structures in PBEsol, corrected for its size, and set against HSE06's band edges, with the energies of the states that are stable or nearly so from a larger supercell of 144 atoms", "program": "VASP 6.6.1, with our DFT code for the band edges and the permittivity, and pydefect 0.10.1 for the correction", "known_error": "Hydrogen's levels were 0.07 eV from measured ones on average in eight semiconductors, though in wide gaps it came out deep where a shallow state is also seen; formation energies were 0.5 eV off for Schottky and Frenkel pairs, nearly all in halides, and a like calculation of neutral oxygen vacancies was 0.8 eV off; those tests had no larger supercell."}, "notes": ["Charges from +1 to −1 were calculated, in a supercell of 72 atoms whose images lie 9.8 Å apart. There, at one mean-value k-point, away from Γ, VASP relaxed 35 defect structures with PBEsol, and then, with r²SCAN, the best at each charge that the defect held. A relaxation stops, often at its first step in the second functional, once it is predicted to gain under 4 meV more in the first or 8 meV in the second, and that gain is counted. One that runs out of steps may have up to 50 meV left. The size correction (after Kumagai and Oba) uses a static permittivity of 9.6 to 11.5 by axis.", "Only its likeliest places were calculated, so a lower one may have been missed. Only the nearest neighbours are listed, so longer bonds may be left out. HSE06 often makes so wide a gap too narrow, by a few tenths of an eV or, in the widest, by over 2 eV, so levels may lie further from one edge or both than is given, and one just inside the true gap may be missed. The edges' error also passes into the formation energies of charged states, and of those with a shallow or localised carrier.", "The remaining notes are on the crystal's structure and ground state.", "The gap in r²SCAN is typically 20 to 30% too narrow, by our tests."], "caution": "Some of these results are doubtful; see the notes after them.", "structure": {"cell": {"a": 11.845, "b": 3.27, "c": 5.734, "beta": 118.32}, "sites": [["Y", "2a", 0, 0, 0], ["Al", "2a", 0.236, 0, 0.8851], ["Al", "2a", 0.4981, 0, 0.4855], ["Al", "2a", 0.7509, 0, 0.4139], ["N", "2a", 0.0531, 0, 0.6809], ["N", "2a", 0.3038, 0, 0.2897], ["N", "2a", 0.5733, 0, 0.2668], ["N", "2a", 0.7878, 0, 0.784]], "relaxed_in": "r²SCAN", "starting_structure": "an ordered model of a disordered alloy, made by putting other elements into a structure from the Materials Project or the Crystallography Open Database and relaxing it with the learned potential PET-OMat"}, "values": {"host_band_gap_eV": 3.71, "stable_charges": [1, -1], "further_charges_may_be_stable": true, "transition_levels": [{"charges": "+1/-1", "above_valence_band_eV": 2.99, "below_conduction_band_eV": 0.72}], "formation_energy_with_fermi_level_at_valence_band_top_eV": {"+1": -1.74, "-1": 4.24}, "formation_energy_with_fermi_level_in_mid_gap_eV": 0.12, "growth_for_these_energies": {"favours_the_defect": "most", "chemical_potentials_from_elements_at_0_K_eV": {"H": -0.71}, "in_equilibrium_with": ["H₂ gas at 1000 K and 1 bar"]}}, "ground_state": {"method": "r²SCAN", "program": "our DFT code", "energy_above_hull_meV_per_atom": 276, "magnetic_order": "none"}, "notes_on_the_results": {"notes": ["Aligned by the mean electrostatic potential, HSE06's valence-band top lies 0.68 eV below r²SCAN's, and its conduction-band bottom 0.03 eV above r²SCAN's, whose gap is 3.00 eV with the supercell's settings. Unless it is said below, a deep level stays put while those edges move, so its depth changes by that edge's shift.", "With r²SCAN, VASP also relaxed the states that are stable or nearly so in a larger supercell, of 144 atoms whose images lie 12.4 Å apart, and corrected them likewise. That changed their energies by −0.04 eV at +1 and 0.00 eV at −1. The results include those changes, while the structures and any other state's energy are the first cell's. Counting from the valence-band top, the first cell alone gave (+1/−1) unsettled at 2.97 eV.", "The level (+1/−1) is where those two charges cross, but the charge 0 may be stable between them, since the search for a trapped electron found only one that has at most a quarter of its orbital on any one atom, and whose depth this method can't give. The charge of −1 may not be stable at all, since the state at a charge of 0 may lie lower.", "At a charge of +1, it has 1 N at 1.03 Å, and one Al atom has moved 1.0 Å away from it. At a charge of −1, it has 1 Al at 1.75 Å and 2 Y at 2.07 Å.", "These further numbers aren't settled. A state at a charge of 0 isn't counted, since a carrier might trap itself more deeply. If it is counted, then by r²SCAN's own states, at +1, 0 and −1, (+1/0) lies 0.75 eV inside the conduction band. At a charge of 0 the search for a trapped electron found one that is bound by 0.10 eV, but only 20% of it lies on its leading atom. The distortion that traps the electron costs 1.01 eV, so that its light would peak at 2.60 eV.", "H₂ is taken as no richer than at 1000 K and 1 bar, and all else is at 0 K. With the Fermi level less than 1.74 eV above the valence-band top its energy is below zero, so it would form until it had pushed the Fermi level back."]}, "run_times": {"this_property": ["Our DFT code, r²SCAN single point (8 atoms, 96 k-points): 4 s on 4 vCPUs (AMD EPYC).", "Our DFT code, HSE06 single point with band energies (8 atoms, 108 k-points, bands at 3 k-points): 39 s on 16 vCPUs (AMD EPYC).", "Our DFT code, r²SCAN single point with band energies (8 atoms, 225 k-points, bands at 4 k-points): 8 s on 4 vCPUs (AMD EPYC).", "Our DFT code, r²SCAN DFPT Γ-point phonons, permittivity and Born charges with their ground state (8 atoms, 96 k-points, further k-points of its own for the field's response): 10 s on 16 vCPUs (AMD EPYC).", "pydefect, finite-size charge corrections, 38 runs: 2 to 3 s each on 4 vCPUs, summing to 82 s.", "Its runs, timed or not, include those on the perfect crystal, and any on an element, but not those behind its hull of competing phases."]}}